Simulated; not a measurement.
{"series": "adsorption of a growth species, as the crystal changes (reaction: AlCH₃(g) → AlCH₃*; face: (0001)-2×2 with N adatoms; cover: H)", "what_changes": "the crystal", "about": "These values are gathered from the members' own records, and the series may have further members that aren't given here. A pair of members is compared in the methods that have both. The methods disagree on it if two put it in opposite orders, each by more than any stated margin, and it's otherwise too close to tell if one is within that margin. Signs are counted likewise. A percentage is null where the mean size is within the margin. Agreement between methods doesn't show that they're right.", "quantities": [{"quantity": "the adsorption energy, in eV", "methods_and_checks": ["Plane-wave PAW DFT on slabs in the DFT code, with no zero-point terms. A learned potential proposed the structures, r²SCAN+rVV10 converged them, and any other method is a single point on those. This sort of step hasn't been checked against measurements. Where 17 of our saddles' energies from the gas were set against experiments, mostly for small molecules on silicon and metals, r²SCAN+rVV10 was off by 0.38 eV on average (70% of their mean size), and too low in 16. On the same structures the error was 0.30 eV (55%) in rev-vdW-DF2, 0.28 eV (51%) in RPBE. RPBE has no dispersion term, so can put a state that dispersion binds, as it does a large adsorbed molecule, far too high. The methods' agreement is therefore also counted without it."], "members": [{"member": "AlN", "note": "Its own record lists a doubt. It opens a bond of the surface's as it binds.", "r²SCAN+rVV10": -2.56, "HSE06-D3(BJ)": -2.67, "rev-vdW-DF2": -2.23, "RPBE": -1.85, "ωB97M-V": -2.33}, {"member": "GaN", "note": "Its own record lists a doubt. It opens a bond of the surface's as it binds.", "r²SCAN+rVV10": -3.39, "HSE06-D3(BJ)": -3.44, "rev-vdW-DF2": -2.91, "RPBE": -2.52, "ωB97M-V": -3.18}, {"member": "InN", "note": "Its own record lists a doubt. It opens a bond of the surface's as it binds.", "r²SCAN+rVV10": -3.55, "HSE06-D3(BJ)": -3.62, "rev-vdW-DF2": -3.12, "RPBE": -2.76}], "agreement": {"margin": 0.03, "all methods but RPBE": {"on_each_member's_sign": {"agree": 3, "disagree": 0}, "on_each_pair's_order": {"agree": 3, "disagree": 0}}, "all methods": {"on_each_member's_sign": {"agree": 3, "disagree": 0}, "on_each_pair's_order": {"agree": 3, "disagree": 0}}, "HSE06-D3(BJ) against r²SCAN+rVV10": {"on_each_member's_sign": {"agree": 3, "disagree": 0}, "on_each_pair's_order": {"agree": 3, "disagree": 0}, "mean_difference": -0.0767, "mean_absolute_difference_as_percent_of_the_mean_size": 2.4, "mean_absolute_difference_in_changes_between_members_as_percent_of_their_mean_size": 6.1}, "rev-vdW-DF2 against r²SCAN+rVV10": {"on_each_member's_sign": {"agree": 3, "disagree": 0}, "on_each_pair's_order": {"agree": 3, "disagree": 0}, "mean_difference": 0.413, "mean_absolute_difference_as_percent_of_the_mean_size": 13.1, "mean_absolute_difference_in_changes_between_members_as_percent_of_their_mean_size": 15.2}, "ωB97M-V against r²SCAN+rVV10": {"on_each_member's_sign": {"agree": 2, "disagree": 0}, "on_each_pair's_order": {"agree": 1, "disagree": 0}, "mean_difference": 0.22, "mean_absolute_difference_as_percent_of_the_mean_size": 7.4, "mean_absolute_difference_in_changes_between_members_as_percent_of_their_mean_size": 2.4}, "RPBE against r²SCAN+rVV10": {"on_each_member's_sign": {"agree": 3, "disagree": 0}, "on_each_pair's_order": {"agree": 3, "disagree": 0}, "mean_difference": 0.79, "mean_absolute_difference_as_percent_of_the_mean_size": 24.9, "mean_absolute_difference_in_changes_between_members_as_percent_of_their_mean_size": 16.2}}}]}